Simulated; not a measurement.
{"formula": "Ga2Se3", "space_group": "Cc", "property": "point defect", "of": {"defect": "Ce on Ga's site", "site": ["Ga", "4a", 0.032, 0.2514, 0.5036]}, "method": {"name": "HSE06 supercell at one k-point, with the atoms held where r²SCAN left them after a search in PBEsol, and corrected for its size", "program": "VASP 6.6.1, with our DFT code for the band gap and the permittivities, and pydefect 0.10.1 for the correction", "known_error": "Levels of a 4f shell weren't checked against measurement, but in r²SCAN Eu's lay 1.1 and 2.9 eV nearer the valence band, in two crystals, than an empirical model of spectra puts them."}, "notes": ["Where Ce has a partly filled d or f shell, its levels are less sure, since its structures and spins are r²SCAN's, and a hybrid too can misplace such a shell. Spin–orbit coupling is left out, though it is strong in the f shell of Ce.", "Only the nearest neighbours are listed, so longer bonds may be left out.", "The remaining notes are on the crystal's structure and ground state.", "The gap in r²SCAN is typically 20 to 30% too narrow, by our tests."], "caution": "The crystal's structure or ground state is in some doubt; see the notes after the results.", "structure": {"cell": {"a": 6.727, "b": 11.829, "c": 6.696, "beta": 108.6}, "sites": [["Ga", "4a", 0, 0.085, 0], ["Ga", "4a", 0.032, 0.2514, 0.5036], ["Se", "4a", 0.1342, 0.4146, 0.3631], ["Se", "4a", 0.145, 0.2565, 0.8898], ["Se", "4a", 0.1617, 0.0782, 0.3849]], "relaxed_in": "r²SCAN", "starting_structure": "a measured one from the Crystallography Open Database"}, "values": {"host_band_gap_eV": 2.11, "stable_charges": [0], "transition_levels": []}, "ground_state": {"method": "r²SCAN", "program": "our DFT code", "energy_above_hull_meV_per_atom": 0, "magnetic_order": "none"}, "notes_on_the_results": {"notes": ["Charges from +1 to −3 were calculated, in a supercell of 50 atoms whose images lie 10.9 Å apart. There, at one mean-value k-point, away from Γ, VASP relaxed 20 defect structures with PBEsol, and then, with r²SCAN, the best at each charge that the defect held. A relaxation stops, often at its first step in the second functional, once it is predicted to gain under 4 meV more in the first or 8 meV in the second, and that gain is counted. One that runs out of steps may have up to 50 meV left. The size correction (after Kumagai and Oba) uses a static permittivity of 9.5 to 12.0 by axis. Of two sites it is on the one that is lowest at a charge of +1, by 0.26 eV in PBEsol. Its other charges were started only there, and on another site its levels may differ.", "VASP then ran HSE06 on four of the defect's structures and on the perfect cell, with the atoms held. Those are the states that were stable in r²SCAN or might become so, and the hybrid hasn't tested any other charge. The valence-band top is the perfect cell's highest level, moved by r²SCAN's step from its k-point to the true top, and the gap of 2.1 eV is HSE06's by our DFT code.", "The defect is neutral at every Fermi level, with no level found in the gap. No positive state was found to be stable in the gap (though the crossing (+1/0) lies only 0.18 eV inside the valence band). No negative state was found to be stable in the gap (though the crossing (0/−1) lies only 0.35 eV inside the conduction band).", "Counting from the valence-band top, the study from r²SCAN's energies, in the same gap, has (+1/0) at 0.49 eV.", "At a charge of 0, with one unpaired electron and 98% of the atoms' spin on one Ce, it has 5 Se at 2.80 to 3.33 Å, where Ga had 4 Se at 2.34 to 2.47 Å, and lies 1.1 Å off the site, and 2 Se atoms have moved 0.8 to 0.9 Å off their sites.", "The remaining notes are on the crystal's structure and ground state.", "Only estimates put some other structures of this formula higher, so one may still be lower. They rest partly on a stored DFT result in VASP's r²SCAN, shifted by a fit to the scale of our DFT code's r²SCAN, and partly on a structure that a learned potential relaxed, and DFT didn't."]}, "run_times": {"this_property": ["Our DFT code, r²SCAN single point (10 atoms, 36 k-points): 5 s on 4 vCPUs (AMD EPYC 9R05).", "Our DFT code, HSE06 single point with band energies (10 atoms, 36 k-points, bands at 1 k-point): 69 s on 16 vCPUs (AMD EPYC).", "Our DFT code, r²SCAN single point with band energies (10 atoms, 80 k-points, bands at 4 k-points): 47 s on 4 vCPUs (Intel Xeon).", "Our DFT code, r²SCAN DFPT Γ-point phonons, permittivity and Born charges with their ground state (10 atoms, 4×4×4 k-mesh, 6×6×6 k-mesh for the density and further k-points of its own for the field's response): 2.1 min on 16 vCPUs (AMD EPYC).", "pydefect, finite-size charge corrections, 24 runs: 2 to 4 s each on 4 vCPUs, summing to 58 s.", "Its runs, timed or not, include those on the perfect crystal, and the semilocal search for the defect's structures."]}}